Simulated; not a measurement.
{"conductor": "CoSi2 (fluorite)", "boundary": "Σ5 (310)[001] symmetric tilt boundary", "disorientation_deg": 36.9, "guest": "Ni in place of Si", "series": ["The resistance that guests add to the Σ5 (310)[001] symmetric tilt boundary of CoSi2 (fluorite)", "The resistance that Ni adds to conductors' grain boundaries"], "method": "Landauer transmission at zero bias between two semi-infinite perfect crystals, from plane-wave PAW DFT in our DFT code, in r²SCAN, PBEsol and LAK (the meta-GGA of Lebeda, Aschebrock and Kümmel), all on one structure. The junction's potential comes from a slab of 351 atoms, with about 15 Å or more of each crystal, k-points that span 38 Å or more, a Gaussian smearing of 0.1 eV and no search for lower electronic states. Each crystal's potential comes from a bulk run of its own. The plane waves fade out smoothly around 510 eV in r²SCAN, 390 eV in PBEsol and 570 eV in LAK. The conductance per area, G, is averaged over the electrons' energies at 300 K, with the atoms at rest, and is summed over 318 inequivalent k-points in r²SCAN, which the program refined. With G₁ and G₂ the perfect crystals' ballistic conductances, the specific resistance is 1/G − (1/G₁ + 1/G₂)/2, a formula that takes the arriving electrons' directions to be randomised. 1 fΩ m² is 10⁻¹⁵ Ω m². Those sizes and methods are of the cell with 1.12 guests per nm². The clean boundary has the same cutoffs, in its own repeat.", "structure_found_by": "The clean boundary is flat, ordered and at 0 K. 6,984 trials on interatomic potentials, ranked by the learned potential PET-MAD, proposed its forms, at the crystal's own composition. r²SCAN relaxed the best in a periodic bicrystal, whose boundaries are about 12 Å apart, and this is the lowest that ended soundly, or the simplest that ties with it. It was then set between two perfect crystals at r²SCAN's lattice, which were held at the offset of that bicrystal's grains, and r²SCAN relaxed the 19 Å between them again, in a slab with about 7 Å or more of each. At 1.12 guests per nm², a learned potential proposed the guest's sites, r²SCAN relaxed 7 of them, and the lowest sound one was taken. Every cell was relaxed as a bicrystal with guests at one of its two boundaries, whose grains could part and slide, and then between perfect crystals as the clean one was. The guests are an ordered array, and not a random one. The dilute guest had no moment over 0.1 μB, so no cell has spin.", "tests": "On 15 ordered grain boundaries in 11 conductors, 25 Å of each crystal in the slab changed the resistance by at most 0.5%. Relaxing a region about 10 Å thicker around each of those boundaries changed its resistance by at most 2%. As a second code, SIESTA with TBtrans repeated 200 of our smaller ordered boundaries in PBEsol, on the same structures and by the same formula. Of those, 95 had a guest, and 183 were drawn at random. It gave no result on 2 more. Our DFT code's whole resistance differed from SIESTA's by a median 1.3%, and by at most 20%. In seven null tests, in which the guest was the host's own atom in a shaken supercell, the resistance came within 1.5% of the clean boundary's, and our margin for a real change is twice that. Without the refined run, what the guests add in the main method moved by a median 0.2% of the clean boundary's resistance, and by at most 3%, in 51 cells of 19 cases. A null test at copper's coherent twin was then 3.6% off, so without that run the margin is 7% at a boundary that reflects under a tenth.", "lab_check": "We found no usable measurement of what a known amount of an impurity adds to a boundary's resistance. On elemental metals' clean boundaries this method missed its lab check, as in earlier studies, since real polycrystals resisted up to several times as much.", "doubts": ["Some of these results are doubtful; see the notes after them."], "the_dilute_site": {"about": "In r²SCAN, PBEsol and RPBE, on r²SCAN's structures, scaled to each method's lattice, at a fixed length and at 0 K. A negative energy favours the boundary over the guest's lowest such site in the bulk. In 20 tests, twice the area moved such an energy by about 0.04 eV on average (3 to 6% of the mean size), and by 0.2 eV at most. The lab check above isn't of these energies.", "sort": "in place of Si", "distance_from_the_boundary's_plane_A": 1.15, "segregation_energy_eV": {"r²SCAN": -1.57, "PBEsol": -1.44, "RPBE": -1.33}}, "by_coverage": [{"guests_per_nm2": 1.12, "guests'_spacing_along_their_rows_and_between_those_A": [8.4, 10.6], "doubts": ["Some of these results are doubtful; see the notes after them."], "results": {"r²SCAN": {"specific_resistance_fOhm_m2": 2.19, "conductance_per_fOhm_m2": 0.2902, "perfect_crystal's_ballistic_conductance_per_fOhm_m2": 0.795, "percent_of_channels_reflected": 63.5, "program's_estimate_of_the_k_sum's_error_in_the_conductance_percent": 0.8}, "PBEsol": {"specific_resistance_fOhm_m2": 2.1, "conductance_per_fOhm_m2": 0.2994, "perfect_crystal's_ballistic_conductance_per_fOhm_m2": 0.808, "percent_of_channels_reflected": 63.0, "program's_estimate_of_the_k_sum's_error_in_the_conductance_percent": 0.8}, "LAK": {"specific_resistance_fOhm_m2": 2.26, "conductance_per_fOhm_m2": 0.2828, "perfect_crystal's_ballistic_conductance_per_fOhm_m2": 0.786, "percent_of_channels_reflected": 64.0, "program's_estimate_of_the_k_sum's_error_in_the_conductance_percent": 0.9}}, "clean_boundary's_specific_resistance_fOhm_m2": {"r²SCAN": 2.35, "PBEsol": 2.23, "LAK": 2.47}, "added_resistance_fOhm_m2": {"r²SCAN": -0.16, "PBEsol": -0.12, "LAK": -0.21}, "added_as_percent_of_the_clean": {"r²SCAN": -7, "PBEsol": -6, "LAK": -8}, "agreement": "All 3 methods with a value have it lower the resistance, by 6% to 8%.", "in_r²SCAN": {"guest's_neighbours_within_1.25_times_its_shortest_bonds_A": {"Si": [2.27, 2.31, 2.35, 2.39, 2.45, 2.47], "Co": [2.41]}, "widening_over_the_clean_boundary_A": -0.01, "grains'_slide_from_the_start_A": 0.09, "largest_change_in_a_distance_under_3.5_A_from_the_start_A": 0.07, "guest's_Bader_charge_e": -0.62}, "notes_on_the_results": {"doubts": ["In r²SCAN and PBEsol and LAK this cell or the clean one lacks the second, refined self-consistent run, so their difference is less sure."]}}], "the_boundary": {"about": "In r²SCAN, for the clean boundary in the periodic bicrystal. A bond joins unlike atoms within 2.88 Å. An atom is disturbed if its neighbours lie, as a root mean square, over a tenth of the shortest bond from their places in either grain.", "lattice_constants_A": [5.316, 5.316, 5.316], "energy_J_m2": 1.29, "excess_volume_A3_per_A2": 0.22, "repeat's_area_A2": 89.4, "the_boundary's_plane_is": "no mirror or glide plane", "disturbed_atoms_per_nm2": 56.0, "net_bonds_missing_per_nm2": 7.8, "shortest_distances_A": {"bicrystal": {"Co–Co": 2.49, "Co–Si": 2.18, "Si–Si": 2.38}, "bulk": {"Co–Co": 3.76, "Co–Si": 2.3, "Si–Si": 2.66}}}, "structure_at_1.12_guests_per_nm2": {"guest's_place_among_the_atoms_between_counted_from_0": 70, "repeat_in_the_plane_A": [[10.6311, 0.0, 0.0], [0.0, 8.4046, 0.0]], "lower_crystal": {"fills_the_heights_below_A": 3.237, "vectors_A": [[-5.3155, 0.0, 0.0], [0.0, -8.4046, 0.0], [2.6578, -2.5214, 0.8405]], "atoms_A": [["Co", 5.304, 0.145, 6.179], ["Si", 6.633, -0.695, 7.86], ["Si", 9.291, -2.376, 11.222]]}, "atoms_between_A": [["Si", 6.632, 3.506, 3.662], ["Si", 1.325, 3.503, 3.664], ["Si", 3.977, 3.506, 3.66], ["Si", 9.284, 3.504, 3.665], ["Co", 7.957, 7.712, 3.653], ["Co", 2.651, 7.71, 3.658], ["Si", 9.278, 0.993, 4.487], ["Si", 3.985, 0.98, 4.502], ["Si", 6.624, 0.981, 4.506], ["Si", 1.326, 0.99, 4.491], ["Co", -0.012, 5.186, 4.494], ["Co", 5.306, 5.188, 4.498], ["Si", 1.321, 6.867, 5.337], ["Si", 6.628, 6.871, 5.341], ["Si", 9.287, 6.87, 5.33], ["Si", 3.982, 6.867, 5.344], ["Co", 2.664, 2.664, 5.348], ["Co", 7.944, 2.665, 5.351], ["Si", 3.992, 4.345, 6.185], ["Si", 9.276, 4.358, 6.163], ["Si", 1.34, 4.361, 6.149], ["Si", 6.627, 4.353, 6.189], ["Co", 5.305, 0.147, 6.206], ["Co", -0.021, 0.153, 6.158], ["Si", 9.276, 1.825, 7.02], ["Si", 1.325, 1.82, 7.012], ["Co", 2.661, 6.027, 7.032], ["Co", 7.959, 6.045, 7.022], ["Si", 3.971, 1.822, 7.047], ["Si", 6.631, 1.833, 7.063], ["Co", 0.009, 3.534, 7.807], ["Si", 1.315, 7.713, 7.813], ["Si", 9.278, 7.74, 7.844], ["Si", 4.0, 7.686, 7.887], ["Si", 6.607, 7.687, 7.896], ["Co", 5.31, 3.529, 7.906], ["Si", 9.338, 5.239, 8.661], ["Si", 1.304, 5.223, 8.689], ["Si", 6.705, 5.165, 8.717], ["Co", 2.617, 0.935, 8.727], ["Si", 3.928, 5.162, 8.732], ["Co", 7.943, 0.963, 8.754], ["Si", 9.294, 2.654, 9.42], ["Si", 1.316, 2.667, 9.471], ["Si", 3.904, 2.697, 9.48], ["Co", 0.002, 7.013, 9.534], ["Si", 6.658, 2.744, 9.625], ["Co", 5.311, 6.785, 9.653], ["Si", 3.965, 0.106, 10.355], ["Si", 6.607, 0.102, 10.385], ["Co", 8.179, 4.341, 10.401], ["Co", 2.54, 4.317, 10.485], ["Si", 9.305, 0.269, 10.534], ["Si", 1.265, 0.28, 10.552], ["Si", 1.327, 6.166, 11.116], ["Si", 9.271, 6.191, 11.118], ["Co", 5.182, 1.881, 11.145], ["Co", 10.57, 2.111, 11.173], ["Si", 3.869, 6.065, 11.181], ["Si", 6.713, 5.881, 11.186], ["Co", 0.01, 4.624, 12.127], ["Si", 4.233, 3.806, 12.28], ["Co", 6.593, 3.665, 12.297], ["Si", 3.377, 1.285, 12.384], ["Si", 6.983, 1.382, 12.401], ["Co", 7.969, 7.695, 12.418], ["Si", 8.831, 3.192, 12.429], ["Co", 2.558, 7.607, 12.445], ["Si", 1.746, 3.059, 12.457], ["Si", 6.718, 5.826, 13.56], ["Ni", 10.565, 1.846, 13.567], ["Si", 3.897, 6.004, 13.577], ["Si", 9.315, 5.919, 13.577], ["Si", 1.335, 5.847, 13.58], ["Co", 5.173, 1.922, 13.627], ["Co", 2.796, 4.142, 14.289], ["Si", 9.297, 0.02, 14.319], ["Si", 1.316, 0.043, 14.322], ["Si", 6.612, 0.044, 14.379], ["Co", 8.029, 4.211, 14.392], ["Si", 3.978, 0.046, 14.393], ["Co", 5.327, 6.728, 15.11], ["Co", 0.028, 6.757, 15.19], ["Si", 1.396, 2.524, 15.222], ["Si", 6.653, 2.57, 15.259], ["Si", 9.25, 2.523, 15.283], ["Si", 3.97, 2.526, 15.404], ["Si", 1.382, 5.038, 16.018], ["Co", 7.963, 0.814, 16.04], ["Si", 4.019, 5.048, 16.066], ["Si", 9.321, 5.062, 16.064], ["Si", 6.664, 5.056, 16.071], ["Co", 2.65, 0.805, 16.081], ["Co", 0.038, 3.37, 16.851], ["Si", 9.321, 7.574, 16.884], ["Si", 6.637, 7.547, 16.887], ["Si", 4.015, 7.554, 16.888], ["Si", 1.324, 7.556, 16.907], ["Co", 5.34, 3.393, 16.963], ["Si", 9.316, 1.683, 17.725], ["Co", 2.675, 5.881, 17.717], ["Si", 1.334, 1.681, 17.745], ["Si", 6.662, 1.679, 17.737], ["Co", 7.989, 5.895, 17.736], ["Si", 3.994, 1.673, 17.772], ["Si", 9.329, 4.2, 18.56], ["Si", 1.34, 4.204, 18.571], ["Co", 0.004, 0.008, 18.592], ["Co", 5.329, -0.006, 18.576], ["Si", 6.68, 4.221, 18.612], ["Si", 3.989, 4.213, 18.611], ["Si", 3.998, 6.719, 19.421], ["Si", 9.317, 6.722, 19.421], ["Si", 6.659, 6.722, 19.428], ["Si", 1.342, 6.719, 19.412], ["Co", 2.66, 2.522, 19.432], ["Co", 7.997, 2.519, 19.419], ["Si", 1.341, 0.835, 20.272], ["Si", 6.66, 0.838, 20.263], ["Si", 4.0, 0.837, 20.271], ["Si", 9.313, 0.838, 20.275], ["Co", 0.013, 5.037, 20.253], ["Co", 5.329, 5.044, 20.275], ["Si", 9.317, 3.361, 21.106], ["Si", 4.0, 3.358, 21.111], ["Si", 1.339, 3.362, 21.112], ["Si", 6.662, 3.357, 21.107], ["Co", 7.989, 7.561, 21.105], ["Co", 2.67, 7.559, 21.099], ["Si", 6.661, 5.884, 21.947], ["Si", 1.339, 5.881, 21.938], ["Si", 9.319, 5.88, 21.941], ["Si", 3.997, 5.884, 21.948], ["Co", 5.331, 1.679, 21.947], ["Co", 0.012, 1.681, 21.95]], "upper_crystal": {"fills_the_heights_above_A": 22.367, "vectors_A": [[5.3155, 0.0, 0.0], [0.0, 8.4046, 0.0], [-2.6578, 2.5214, 0.8405]], "atoms_A": [["Co", 5.329, 8.403, 18.585], ["Si", 4.0, 9.244, 20.266], ["Si", 1.343, 10.925, 23.627]]}}, "notes_on_the_results": {"doubts": ["Few or none of the search's random starts led straight to this form, so a lower one may well exist."]}, "run_times": ["r²SCAN relaxation between two leads, in our DFT code (231 atoms): 19 s on one H200.", "r²SCAN relaxation of a bicrystal and its third vector, in our DFT code (174 atoms): 15 s on one H100.", "r²SCAN relaxation of a bicrystal and its third vector, in our DFT code (174 atoms): 60 s on 32 vCPUs (AMD EPYC).", "r²SCAN relaxation between two leads, in our DFT code (231 atoms): 20 s on one H100.", "r²SCAN transmission in our DFT code, 2 runs (351 atoms): 414 to 470 s each on one H100.", "PBEsol transmission in our DFT code, 2 runs (351 atoms): 317 to 323 s each on one H100.", "LAK transmission in our DFT code, 2 runs (351 atoms): 468 to 471 s each on one H100."]}